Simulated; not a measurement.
{"material": "amorphous Si₃N₄ on Si", "family": "amorphous insulators on silicon, germanium and other cubic channels", "design": {"channel": "Si", "host": "Si", "guest": null, "share": 0.2, "nitrogen": 1}, "what": "one periodic stack of amorphous Si₃N₄ and Si(001), with two interfaces", "formula": "N100Si155", "method": "A stack is periodic, with two abrupt interfaces on Si(001), and has no native oxide, interlayer, hydrogen or fixed charge. The insulator has just enough extra anions to take the electrons of the faces' cut bonds. The insulator was melted and quenched between the faces by the learned potential PET-MAD, with every mass set to 25 u, under restraints that keep the channel whole, its back bonds free of anions, the anions apart and the film unpolarised. Then r²SCAN relaxed it for up to about eight steps at one k-point, with the channel's inner planes held, and lined up the two sides by the potentials at their atoms. The insulator's edges are medians over 4 cells of the glass alone, which PET-MAD quenched and r²SCAN relaxed. They are from PBE0 with 1/ε∞ of exact exchange, in one snapshot of PET-MAD's zero-point and 300 K vibrations. The channel's edges are HSE06's at r²SCAN's lattice, with the valence edge raised as spin–orbit coupling raises r²SCAN's. The code is our DFT code, but for the channel's lattice and spin–orbit shift and the glass's ε∞, which are VASP's.", "check_against_measurements": {"summary": "This method failed its check, against internal photoemission from one group on 12 channels and photoemission from seven groups on silicon. Between channels, a change in the insulator's conduction edge over the channel's valence edge was 0.68 eV off (root mean square), where 0.5 was allowed and predicting no change gives 0.70. A change of insulator was 0.69 eV off for electrons, against 0.64, and 0.87 for holes, against 0.92. Without silica, both were about twice as far off as predicting no change. Against internal photoemission, the conduction edges of insulators other than silica lay 0.5 eV too low on silicon, on average, and 0.5 eV too high on germanium. Barriers for holes were 0.7 eV too high on average, and Al₂O₃'s and HfO₂'s on silicon 0.9 to 2.3 eV too high. Nine of the alloy channels weren't compared, SiGe among them. The channel's gap, which the barrier for electrons subtracts, is unchecked, as are the density, the permittivity and the bonds.", "properties": {}}, "caveats": ["The potential feels no long-range field, and it sets where the ions near the interface end up, and so the interface's dipole. Melting eight pairs again in r²SCAN moved their mean barriers by up to 0.7 eV, and the standard errors leave that out.", "A stack has a gap if r²SCAN gives it over 0.3 eV at its one k-point. The others are averaged in, and the mean is unsound if they are the majority.", "By our own rule, a cell is partly crystallised if its cations' strongest Bragg peak is over half a perfect crystal's. Glassy ones have 0.15 to 0.4 of it, and some lie between.", "The hybrid's gaps of these glasses can miss those of real films by about 2 eV either way. Silica's is 9.9 eV against a measured 8.9 (Afanas'ev and Stesmans, 2000)."], "this_stack": {"electron_barrier_ev": null, "hole_barrier_ev": null, "r2scan_gap_at_one_k_point_ev": 0.277}, "mean_of_all_stacks": {"electron_barrier_ev": null, "hole_barrier_ev": null, "percent_with_a_gap": 20.0}, "partly_crystallised": false, "strongest_bragg_peak_of_the_cations": 0.164, "mean_atom_of_the_channel_faces": {"bonds_to_insulator_anions": 1.875, "bonds_to_insulator_cations": 0.5, "bonds_along_the_face": 0.0, "share_with_under_four_bonds": 0.188}, "largest_force_left_ev_angstrom": 0.067, "quench_ps": 13.8, "structure_from_learned_potential": {"lattice_angstrom": [[10.88, 0.0, 0.0], [0.0, 10.88, 0.0], [0.0, 0.0, 32.641]], "sites_fractional": [["Si", 0.9807, 0.9508, 0.4266], ["Si", 0.2876, 0.2608, 0.4276], ["Si", 0.9699, 0.4636, 0.4104], ["Si", 0.273, 0.7647, 0.4224], ["Si", 0.4854, 0.9856, 0.4143], ["Si", 0.7619, 0.2465, 0.4107], ["Si", 0.4951, 0.4796, 0.4153], ["Si", 0.793, 0.7944, 0.4166], ["Si", 0.1362, 0.3623, 0.3775], ["Si", 0.3757, 0.1308, 0.3756], ["Si", 0.1245, 0.8661, 0.3795], ["Si", 0.3772, 0.6242, 0.3773], ["Si", 0.6246, 0.3671, 0.3717], ["Si", 0.8892, 0.1053, 0.3781], ["Si", 0.6347, 0.8787, 0.3746], ["Si", 0.8739, 0.6276, 0.375], ["Si", 0.0047, 0.244, 0.3352], ["Si", 0.2471, 0.9997, 0.3362], ["Si", 0.0023, 0.7485, 0.3338], ["Si", 0.2491, 0.4991, 0.3352], ["Si", 0.4974, 0.2468, 0.3316], ["Si", 0.7548, 0.0022, 0.3329], ["Si", 0.5032, 0.7495, 0.3347], ["Si", 0.7488, 0.5017, 0.3332], ["Si", 0.125, 0.125, 0.2916], ["Si", 0.375, 0.375, 0.2916], ["Si", 0.125, 0.625, 0.2916], ["Si", 0.375, 0.875, 0.2916], ["Si", 0.625, 0.125, 0.2916], ["Si", 0.875, 0.375, 0.2916], ["Si", 0.625, 0.625, 0.2916], ["Si", 0.875, 0.875, 0.2916], ["Si", 0.0, 0.0, 0.25], ["Si", 0.25, 0.25, 0.25], ["Si", 0.0, 0.5, 0.25], ["Si", 0.25, 0.75, 0.25], ["Si", 0.5, 0.0, 0.25], ["Si", 0.75, 0.25, 0.25], ["Si", 0.5, 0.5, 0.25], ["Si", 0.75, 0.75, 0.25], ["Si", 0.125, 0.375, 0.2083], ["Si", 0.375, 0.125, 0.2083], ["Si", 0.125, 0.875, 0.2083], ["Si", 0.375, 0.625, 0.2083], ["Si", 0.625, 0.375, 0.2083], ["Si", 0.875, 0.125, 0.2083], ["Si", 0.625, 0.875, 0.2083], ["Si", 0.875, 0.625, 0.2083], ["Si", 0.0, 0.25, 0.1667], ["Si", 0.25, 0.0, 0.1667], ["Si", 0.0, 0.75, 0.1667], ["Si", 0.25, 0.5, 0.1667], ["Si", 0.5, 0.25, 0.1667], ["Si", 0.75, 0.0, 0.1667], ["Si", 0.5, 0.75, 0.1667], ["Si", 0.75, 0.5, 0.1667], ["Si", 0.125, 0.125, 0.125], ["Si", 0.375, 0.375, 0.125], ["Si", 0.125, 0.625, 0.125], ["Si", 0.375, 0.875, 0.125], ["Si", 0.625, 0.125, 0.125], ["Si", 0.875, 0.375, 0.125], ["Si", 0.625, 0.625, 0.125], ["Si", 0.875, 0.875, 0.125], ["Si", 0.0004, 0.9946, 0.0829], ["Si", 0.2455, 0.2547, 0.0839], ["Si", 0.9957, 0.5011, 0.0821], ["Si", 0.2514, 0.7496, 0.0837], ["Si", 0.4958, 0.002, 0.0822], ["Si", 0.7443, 0.2568, 0.0847], ["Si", 0.4938, 0.505, 0.0835], ["Si", 0.7507, 0.7546, 0.0814], ["Si", 0.1238, 0.3774, 0.0403], ["Si", 0.3606, 0.1259, 0.0422], ["Si", 0.1232, 0.8615, 0.0407], ["Si", 0.3727, 0.6297, 0.04], ["Si", 0.6144, 0.3777, 0.043], ["Si", 0.8695, 0.1287, 0.0466], ["Si", 0.625, 0.8844, 0.0391], ["Si", 0.874, 0.6258, 0.0391], ["Si", 0.0063, 0.233, 0.0037], ["Si", 0.2178, 0.014, 0.0008], ["Si", 0.025, 0.7213, 0.9939], ["Si", 0.2326, 0.5152, 0.9981], ["Si", 0.4994, 0.2399, 0.0022], ["Si", 0.7262, 0.0423, 0.9996], ["Si", 0.5114, 0.7458, 0.9983], ["Si", 0.7143, 0.5237, 0.0018], ["N", 0.085, 0.6053, 0.6], ["N", 0.3772, 0.2702, 0.7914], ["N", 0.8948, 0.1307, 0.5668], ["N", 0.4168, 0.8608, 0.6883], ["N", 0.4121, 0.4362, 0.6628], ["N", 0.1684, 0.8598, 0.8515], ["Si", 0.7106, 0.9444, 0.7276], ["Si", 0.9461, 0.0106, 0.7778], ["Si", 0.0788, 0.9888, 0.8616], ["Si", 0.6027, 0.6673, 0.484], ["N", 0.8499, 0.4315, 0.5098], ["N", 0.9143, 0.496, 0.6631], ["N", 0.0029, 0.2375, 0.6813], ["Si", 0.7827, 0.8371, 0.6372], ["Si", 0.4247, 0.9515, 0.9281], ["N", 0.9987, 0.8749, 0.7653], ["Si", 0.9611, 0.2039, 0.8194], ["N", 0.767, 0.8321, 0.6933], ["Si", 0.9059, 0.0952, 0.6184], ["Si", 0.418, 0.7301, 0.9081], ["Si", 0.9356, 0.6093, 0.6214], ["Si", 0.7817, 0.0172, 0.5591], ["Si", 0.0593, 0.8627, 0.6448], ["N", 0.324, 0.3351, 0.8732], ["Si", 0.2727, 0.8038, 0.6703], ["N", 0.9662, 0.727, 0.4968], ["N", 0.6833, 0.4722, 0.8417], ["Si", 0.9342, 0.5522, 0.765], ["N", 0.4237, 0.7066, 0.767], ["N", 0.7349, 0.7594, 0.9237], ["N", 0.9754, 0.4163, 0.7419], ["N", 0.0956, 0.8535, 0.5553], ["N", 0.8167, 0.9981, 0.9571], ["Si", 0.4237, 0.3644, 0.7542], ["N", 0.9739, 0.0448, 0.8292], ["Si", 0.9349, 0.2664, 0.7309], ["Si", 0.8218, 0.3548, 0.9311], ["N", 0.0853, 0.1016, 0.9823], ["N", 0.6506, 0.097, 0.5408], ["Si", 0.6068, 0.1386, 0.4899], ["N", 0.4449, 0.4965, 0.8204], ["N", 0.5231, 0.0658, 0.908], ["Si", 0.0869, 0.628, 0.4845], ["N", 0.1322, 0.8456, 0.6919], ["Si", 0.8138, 0.3589, 0.666], ["N", 0.8024, 0.2286, 0.8245], ["Si", 0.3899, 0.5406, 0.568], ["N", 0.4544, 0.8117, 0.9538], ["N", 0.1361, 0.1095, 0.5461], ["N", 0.5319, 0.0206, 0.4652], ["N", 0.2761, 0.6721, 0.8996], ["N", 0.3748, 0.8825, 0.4314], ["Si", 0.0547, 0.7864, 0.7318], ["Si", 0.5481, 0.0929, 0.8551], ["Si", 0.4748, 0.4099, 0.4868], ["N", 0.7314, 0.1999, 0.4628], ["N", 0.2149, 0.6324, 0.8106], ["N", 0.8408, 0.899, 0.5281], ["N", 0.188, 0.2475, 0.9233], ["N", 0.7574, 0.4887, 0.952], ["Si", 0.3587, 0.3338, 0.6215], ["Si", 0.5596, 0.5654, 0.8503], ["N", 0.9941, 0.2606, 0.4953], ["N", 0.2332, 0.1739, 0.4637], ["N", 0.0335, 0.0377, 0.9099], ["N", 0.5946, 0.1606, 0.7741], ["N", 0.9059, 0.2305, 0.6477], ["N", 0.5452, 0.3432, 0.7235], ["N", 0.5583, 0.2584, 0.8523], ["N", 0.0828, 0.5677, 0.8827], ["N", 0.034, 0.5108, 0.4546], ["Si", 0.5808, 0.1942, 0.9329], ["Si", 0.8447, 0.3028, 0.4779], ["N", 0.1281, 0.6154, 0.9751], ["N", 0.6903, 0.6684, 0.5292], ["Si", 0.0126, 0.4222, 0.4981], ["N", 0.2074, 0.8324, 0.6218], ["N", 0.5687, 0.5241, 0.4608], ["N", 0.4273, 0.0311, 0.8233], ["N", 0.624, 0.8243, 0.7491], ["Si", 0.8448, 0.42, 0.5619], ["Si", 0.7231, 0.3225, 0.8604], ["N", 0.3057, 0.9609, 0.5114], ["Si", 0.5532, 0.758, 0.7878], ["N", 0.5431, 0.5428, 0.5883], ["N", 0.7238, 0.7483, 0.4609], ["Si", 0.5551, 0.4615, 0.6857], ["Si", 0.1962, 0.0594, 0.495], ["N", 0.3728, 0.0718, 0.7372], ["Si", 0.84, 0.8427, 0.9443], ["N", 0.9842, 0.1685, 0.7671], ["Si", 0.9976, 0.8744, 0.5135], ["N", 0.3978, 0.515, 0.5163], ["Si", 0.7089, 0.108, 0.8055], ["N", 0.9166, 0.5423, 0.817], ["N", 0.3047, 0.6778, 0.5586], ["Si", 0.1916, 0.2485, 0.8691], ["Si", 0.6673, 0.6261, 0.9339], ["N", 0.2871, 0.0081, 0.9513], ["N", 0.2265, 0.6952, 0.4706], ["N", 0.4548, 0.2815, 0.9519], ["N", 0.044, 0.0108, 0.6246], ["Si", 0.4662, 0.9995, 0.7072], ["N", 0.7136, 0.337, 0.5748], ["N", 0.0092, 0.3582, 0.5738], ["N", 0.532, 0.2758, 0.5097], ["Si", 0.3076, 0.9542, 0.8512], ["Si", 0.0258, 0.5008, 0.7004], ["N", 0.1142, 0.5161, 0.5231], ["N", 0.7835, 0.2772, 0.7141], ["N", 0.7042, 0.2655, 0.9115], ["Si", 0.3235, 0.3332, 0.9272], ["Si", 0.1423, 0.2932, 0.6643], ["N", 0.4037, 0.8719, 0.8828], ["N", 0.9348, 0.7672, 0.6358], ["N", 0.576, 0.6179, 0.7029], ["N", 0.2754, 0.4664, 0.9494], ["Si", 0.1798, 0.5758, 0.9254], ["Si", 0.9422, 0.0902, 0.948], ["Si", 0.3005, 0.5072, 0.6914], ["N", 0.7835, 0.611, 0.758], ["Si", 0.448, 0.7159, 0.712], ["N", 0.5342, 0.6172, 0.8994], ["Si", 0.7049, 0.7034, 0.7215], ["N", 0.6064, 0.6285, 0.9836], ["N", 0.0647, 0.3069, 0.8427], ["N", 0.8229, 0.5566, 0.5882], ["N", 0.4003, 0.3709, 0.441], ["N", 0.0528, 0.9725, 0.4758], ["N", 0.6323, 0.6854, 0.8232], ["N", 0.2552, 0.2315, 0.64], ["N", 0.1607, 0.4413, 0.6817], ["Si", 0.4373, 0.1237, 0.7799], ["Si", 0.7586, 0.5783, 0.8112], ["Si", 0.6422, 0.2117, 0.727], ["N", 0.872, 0.3936, 0.8843], ["Si", 0.1274, 0.99, 0.5795], ["N", 0.6692, 0.4124, 0.6538], ["Si", 0.338, 0.5822, 0.7886], ["N", 0.3359, 0.486, 0.7439], ["Si", 0.6062, 0.407, 0.6056], ["Si", 0.1743, 0.7327, 0.5812], ["N", 0.6153, 0.0542, 0.7024], ["Si", 0.3447, 0.666, 0.5064], ["Si", 0.1714, 0.0957, 0.9296], ["Si", 0.988, 0.4598, 0.8585], ["N", 0.4981, 0.2897, 0.5987], ["Si", 0.1812, 0.6879, 0.856], ["Si", 0.1287, 0.4718, 0.5734], ["N", 0.9799, 0.807, 0.9555], ["N", 0.7899, 0.9854, 0.6144], ["N", 0.2151, 0.0834, 0.8655], ["N", 0.4699, 0.7554, 0.4935], ["Si", 0.6779, 0.6418, 0.5811], ["N", 0.7874, 0.0141, 0.7684], ["N", 0.0297, 0.634, 0.7307], ["N", 0.3164, 0.6615, 0.6875], ["N", 0.283, 0.4379, 0.589], ["Si", 0.013, 0.2138, 0.5457], ["Si", 0.4325, 0.3406, 0.8362], ["N", 0.9147, 0.249, 0.9594], ["Si", 0.4188, 0.9094, 0.4829], ["N", 0.6161, 0.1448, 0.9829], ["Si", 0.8059, 0.7532, 0.5064], ["Si", 0.5936, 0.2403, 0.5576], ["N", 0.8647, 0.3565, 0.4282], ["N", 0.6796, 0.7521, 0.615]]}, "structure_after_r2scan": {"lattice_angstrom": [[10.88, 0.0, 0.0], [0.0, 10.88, 0.0], [0.0, 0.0, 32.641]], "sites_fractional": [["Si", 0.9835, 0.9557, 0.4269], ["Si", 0.2919, 0.2656, 0.4289], ["Si", 0.9723, 0.4658, 0.4119], ["Si", 0.276, 0.7682, 0.4225], ["Si", 0.4883, 0.9897, 0.4149], ["Si", 0.763, 0.2498, 0.4112], ["Si", 0.4978, 0.4841, 0.4154], ["Si", 0.7969, 0.7989, 0.4168], ["Si", 0.1384, 0.3649, 0.3768], ["Si", 0.3763, 0.1332, 0.3747], ["Si", 0.1252, 0.8673, 0.38], ["Si", 0.3791, 0.6269, 0.3779], ["Si", 0.6249, 0.3696, 0.3724], ["Si", 0.8885, 0.1074, 0.3786], ["Si", 0.6362, 0.8803, 0.374], ["Si", 0.8756, 0.6294, 0.3747], ["Si", 0.0051, 0.2445, 0.3358], ["Si", 0.2467, 0.9998, 0.3365], ["Si", 0.0041, 0.7499, 0.3338], ["Si", 0.2521, 0.5011, 0.3351], ["Si", 0.499, 0.2496, 0.3316], ["Si", 0.7562, 0.0041, 0.3327], ["Si", 0.5037, 0.7508, 0.3349], ["Si", 0.7502, 0.5021, 0.3336], ["Si", 0.125, 0.125, 0.2916], ["Si", 0.375, 0.375, 0.2916], ["Si", 0.125, 0.625, 0.2916], ["Si", 0.375, 0.875, 0.2916], ["Si", 0.625, 0.125, 0.2916], ["Si", 0.875, 0.375, 0.2916], ["Si", 0.625, 0.625, 0.2916], ["Si", 0.875, 0.875, 0.2916], ["Si", 0.0, 0.0, 0.25], ["Si", 0.25, 0.25, 0.25], ["Si", 0.0, 0.5, 0.25], ["Si", 0.25, 0.75, 0.25], ["Si", 0.5, 0.0, 0.25], ["Si", 0.75, 0.25, 0.25], ["Si", 0.5, 0.5, 0.25], ["Si", 0.75, 0.75, 0.25], ["Si", 0.125, 0.375, 0.2083], ["Si", 0.375, 0.125, 0.2083], ["Si", 0.125, 0.875, 0.2083], ["Si", 0.375, 0.625, 0.2083], ["Si", 0.625, 0.375, 0.2083], ["Si", 0.875, 0.125, 0.2083], ["Si", 0.625, 0.875, 0.2083], ["Si", 0.875, 0.625, 0.2083], ["Si", 0.0, 0.25, 0.1667], ["Si", 0.25, 0.0, 0.1667], ["Si", 0.0, 0.75, 0.1667], ["Si", 0.25, 0.5, 0.1667], ["Si", 0.5, 0.25, 0.1667], ["Si", 0.75, 0.0, 0.1667], ["Si", 0.5, 0.75, 0.1667], ["Si", 0.75, 0.5, 0.1667], ["Si", 0.125, 0.125, 0.125], ["Si", 0.375, 0.375, 0.125], ["Si", 0.125, 0.625, 0.125], ["Si", 0.375, 0.875, 0.125], ["Si", 0.625, 0.125, 0.125], ["Si", 0.875, 0.375, 0.125], ["Si", 0.625, 0.625, 0.125], ["Si", 0.875, 0.875, 0.125], ["Si", 0.9989, 0.9962, 0.083], ["Si", 0.2443, 0.2555, 0.0839], ["Si", 0.9943, 0.5028, 0.0823], ["Si", 0.2502, 0.7503, 0.0836], ["Si", 0.4961, 0.0026, 0.0824], ["Si", 0.743, 0.2575, 0.0846], ["Si", 0.4932, 0.5063, 0.0833], ["Si", 0.75, 0.7548, 0.0812], ["Si", 0.1226, 0.3796, 0.0402], ["Si", 0.3605, 0.1267, 0.0424], ["Si", 0.1194, 0.8607, 0.0408], ["Si", 0.372, 0.6317, 0.0393], ["Si", 0.6133, 0.3789, 0.0423], ["Si", 0.8671, 0.1286, 0.0461], ["Si", 0.6244, 0.8855, 0.0385], ["Si", 0.8724, 0.6263, 0.0383], ["Si", 0.0033, 0.2353, 0.0039], ["Si", 0.2188, 0.0117, 0.0024], ["Si", 0.0214, 0.7239, 0.9936], ["Si", 0.2309, 0.5182, 0.998], ["Si", 0.4978, 0.241, 0.0021], ["Si", 0.724, 0.0428, 0.9987], ["Si", 0.5097, 0.7484, 0.9975], ["Si", 0.712, 0.5259, 0.0013], ["N", 0.0871, 0.6124, 0.6004], ["N", 0.3785, 0.278, 0.7911], ["N", 0.8969, 0.1375, 0.567], ["N", 0.4188, 0.869, 0.6876], ["N", 0.4163, 0.4411, 0.6637], ["N", 0.1665, 0.8658, 0.8512], ["Si", 0.7103, 0.9538, 0.7274], ["Si", 0.9455, 0.0165, 0.7783], ["Si", 0.0796, 0.9966, 0.8614], ["Si", 0.6054, 0.673, 0.4841], ["N", 0.8516, 0.434, 0.5105], ["N", 0.9177, 0.5023, 0.663], ["N", 0.0038, 0.2486, 0.6811], ["Si", 0.7842, 0.8439, 0.6376], ["Si", 0.4217, 0.9548, 0.9275], ["N", 0.0009, 0.8834, 0.7644], ["Si", 0.959, 0.209, 0.82], ["N", 0.7671, 0.8413, 0.6931], ["Si", 0.9085, 0.1019, 0.6186], ["Si", 0.416, 0.7345, 0.907], ["Si", 0.9377, 0.6156, 0.622], ["Si", 0.7847, 0.0232, 0.5597], ["Si", 0.0607, 0.8688, 0.645], ["N", 0.3207, 0.3432, 0.8732], ["Si", 0.276, 0.811, 0.6701], ["N", 0.9678, 0.7324, 0.4968], ["N", 0.683, 0.475, 0.8399], ["Si", 0.9358, 0.559, 0.7652], ["N", 0.4217, 0.7188, 0.7665], ["N", 0.7317, 0.759, 0.9204], ["N", 0.977, 0.4229, 0.7421], ["N", 0.0984, 0.8588, 0.5552], ["N", 0.8125, 0.9986, 0.9554], ["Si", 0.4385, 0.3928, 0.7625], ["N", 0.9704, 0.0493, 0.8297], ["Si", 0.9367, 0.2727, 0.7315], ["Si", 0.8199, 0.3567, 0.9311], ["N", 0.0848, 0.103, 0.9835], ["N", 0.6534, 0.1032, 0.5412], ["Si", 0.6099, 0.1442, 0.4905], ["N", 0.448, 0.4949, 0.8146], ["N", 0.5201, 0.0695, 0.9071], ["Si", 0.0892, 0.6329, 0.4849], ["N", 0.1346, 0.8483, 0.6915], ["Si", 0.8165, 0.3659, 0.6669], ["N", 0.8009, 0.2342, 0.8242], ["Si", 0.3937, 0.5468, 0.5684], ["N", 0.455, 0.8147, 0.9524], ["N", 0.1383, 0.1128, 0.5463], ["N", 0.5337, 0.0268, 0.4652], ["N", 0.2734, 0.677, 0.8996], ["N", 0.3773, 0.8878, 0.4311], ["Si", 0.0576, 0.792, 0.7321], ["Si", 0.5478, 0.0972, 0.8547], ["Si", 0.479, 0.416, 0.4874], ["N", 0.7345, 0.2043, 0.4632], ["N", 0.2136, 0.6414, 0.811], ["N", 0.8437, 0.9049, 0.5283], ["N", 0.1905, 0.2474, 0.9227], ["N", 0.7551, 0.4909, 0.9514], ["Si", 0.362, 0.3416, 0.6225], ["Si", 0.5595, 0.5674, 0.848], ["N", 0.9985, 0.265, 0.4954], ["N", 0.2354, 0.1754, 0.4635], ["N", 0.0363, 0.0424, 0.9103], ["N", 0.5943, 0.167, 0.7741], ["N", 0.9086, 0.2377, 0.6478], ["N", 0.5527, 0.3619, 0.728], ["N", 0.5565, 0.2625, 0.8527], ["N", 0.0811, 0.5728, 0.8824], ["N", 0.0356, 0.5147, 0.4558], ["Si", 0.5791, 0.1967, 0.9325], ["Si", 0.8486, 0.3064, 0.4784], ["N", 0.1262, 0.6183, 0.9751], ["N", 0.6922, 0.6753, 0.5293], ["Si", 0.0151, 0.4272, 0.5001], ["N", 0.2099, 0.8408, 0.6213], ["N", 0.5712, 0.5298, 0.4608], ["N", 0.4288, 0.0355, 0.8219], ["N", 0.6238, 0.8338, 0.7489], ["Si", 0.8465, 0.4252, 0.5627], ["Si", 0.7235, 0.3271, 0.8604], ["N", 0.3082, 0.9651, 0.5115], ["Si", 0.5511, 0.7699, 0.7877], ["N", 0.5468, 0.5489, 0.5883], ["N", 0.7264, 0.755, 0.4611], ["Si", 0.5579, 0.4692, 0.6877], ["Si", 0.1974, 0.0617, 0.4956], ["N", 0.3734, 0.0788, 0.7362], ["Si", 0.8346, 0.8422, 0.9428], ["N", 0.9844, 0.1738, 0.7675], ["Si", 0.9999, 0.8794, 0.514], ["N", 0.4018, 0.5209, 0.5166], ["Si", 0.708, 0.1133, 0.8053], ["N", 0.9152, 0.5481, 0.817], ["N", 0.3068, 0.6831, 0.5585], ["Si", 0.1903, 0.2513, 0.8687], ["Si", 0.6647, 0.6266, 0.9326], ["N", 0.2857, 0.0104, 0.9519], ["N", 0.2293, 0.6994, 0.4705], ["N", 0.4532, 0.2832, 0.9517], ["N", 0.0452, 0.0163, 0.6246], ["Si", 0.4678, 0.0082, 0.7065], ["N", 0.7155, 0.343, 0.5758], ["N", 0.0129, 0.3645, 0.573], ["N", 0.5363, 0.2816, 0.5099], ["Si", 0.3062, 0.9613, 0.8496], ["Si", 0.0289, 0.5061, 0.7006], ["N", 0.1174, 0.5227, 0.5237], ["N", 0.7859, 0.2836, 0.7144], ["N", 0.7027, 0.2684, 0.9112], ["Si", 0.3226, 0.3371, 0.9272], ["Si", 0.1458, 0.2996, 0.6646], ["N", 0.4001, 0.8766, 0.8818], ["N", 0.9361, 0.7737, 0.6358], ["N", 0.5782, 0.6279, 0.7029], ["N", 0.2732, 0.4697, 0.949], ["Si", 0.1776, 0.5801, 0.9255], ["Si", 0.939, 0.0901, 0.9476], ["Si", 0.3044, 0.5132, 0.6922], ["N", 0.7862, 0.6191, 0.7577], ["Si", 0.45, 0.7247, 0.7118], ["N", 0.5296, 0.6177, 0.8972], ["Si", 0.706, 0.713, 0.7219], ["N", 0.606, 0.6321, 0.9825], ["N", 0.0619, 0.3125, 0.8434], ["N", 0.8257, 0.5631, 0.5882], ["N", 0.4032, 0.3759, 0.4414], ["N", 0.0562, 0.9763, 0.4761], ["N", 0.6301, 0.6875, 0.821], ["N", 0.2576, 0.2379, 0.6396], ["N", 0.1642, 0.4479, 0.6818], ["Si", 0.4355, 0.133, 0.779], ["Si", 0.7579, 0.5836, 0.8104], ["Si", 0.6421, 0.2241, 0.7281], ["N", 0.8681, 0.3983, 0.8841], ["Si", 0.1325, 0.9934, 0.5803], ["N", 0.6709, 0.4185, 0.6549], ["Si", 0.3334, 0.5958, 0.7867], ["N", 0.3381, 0.4973, 0.7439], ["Si", 0.6085, 0.4136, 0.6068], ["Si", 0.1765, 0.739, 0.5812], ["N", 0.6165, 0.0652, 0.7023], ["Si", 0.3474, 0.6714, 0.5065], ["Si", 0.1668, 0.1008, 0.9343], ["Si", 0.9857, 0.4642, 0.8588], ["N", 0.5007, 0.2962, 0.5991], ["Si", 0.1779, 0.6961, 0.8567], ["Si", 0.1329, 0.4791, 0.5742], ["N", 0.9735, 0.8062, 0.9547], ["N", 0.7927, 0.9917, 0.6144], ["N", 0.2125, 0.091, 0.8595], ["N", 0.4721, 0.7607, 0.4928], ["Si", 0.6804, 0.6481, 0.5813], ["N", 0.7875, 0.0206, 0.7684], ["N", 0.0326, 0.6397, 0.731], ["N", 0.3196, 0.6683, 0.6864], ["N", 0.2867, 0.4448, 0.5894], ["Si", 0.0163, 0.2183, 0.5459], ["Si", 0.4291, 0.3396, 0.837], ["N", 0.9144, 0.2496, 0.9588], ["Si", 0.4213, 0.9143, 0.4831], ["N", 0.6139, 0.1457, 0.9823], ["Si", 0.8081, 0.7596, 0.5068], ["Si", 0.5962, 0.2465, 0.5584], ["N", 0.8665, 0.3594, 0.4281], ["N", 0.6823, 0.7595, 0.6145]]}, "definitions": "The barrier for holes is the channel's valence edge less the insulator's, and that for electrons is the insulator's conduction edge less the channel's. By our own rule, the glass's valence edge passes over one filled level for every 20 anions, which in oxides usually puts it 0.2 to 0.7 eV under the highest, and with nitrogen can put it further. Its conduction edge passes over up to as many empty levels that are spread over fewer than ten atoms.", "notes_on_the_results": {"why_null": "Most of this design's stacks have no gap, so charge can cross their interfaces and pin the line-up. The mean barriers are left null, as are those of each stack with no gap."}, "run_times": ["r²SCAN and HSE06 on the channel's crystal in our DFT code (8 atoms): 26 s on 16 vCPUs (Intel Xeon).", "melt, quench and vibrations of the glass with PET-MAD, 6 runs (133 atoms): 1,193 to 2,616 s each on 4 vCPUs (AMD EPYC, Intel Xeon).", "r²SCAN relaxation of the glass in our DFT code, 4 runs (133 atoms): 79 to 290 s each on 16 vCPUs (AMD EPYC, Intel Xeon).", "levels of the glass in our DFT code, once with HSE06 and twice with dielectric-dependent PBE0, 4 runs (133 atoms): 159 to 554 s each on 16 vCPUs (AMD EPYC).", "r²SCAN relaxation of the glass in our DFT code, with no result, 2 runs: 426 to 489 s each on 16 vCPUs (AMD EPYC, Intel Xeon).", "melt and quench of the insulator on the channel with PET-MAD, 10 runs (255 atoms): 858 to 1,888 s each on 16 vCPUs (AMD EPYC, Intel Xeon).", "r²SCAN relaxation of the stack in our DFT code, 10 runs (255 atoms): 91 to 230 s each on 16 vCPUs (AMD EPYC, Intel Xeon)."]}